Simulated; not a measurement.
{"formula": "La2BiO5", "space_group": "C2", "property": "relaxed structure and formation energy", "method": {"name": "r²SCAN", "program": "dft", "known_error": "On oxides and halides in our tests, it missed measured formation enthalpies by 0.07 eV per atom and volumes by 1% on average. Its competing phases and elements may have used one too. Put on one zero, their energies agreed within 0.13 meV per atom in nine of ten, but about one magnetic run in fifty ended in another state."}, "notes": ["A learned potential took the relaxation's first steps, and DFT finished it. No distortion of lower symmetry was looked for, except any that an order of spins or orbitals brings, so the crystal may be unstable against one.", "The values with spin–orbit coupling rest on a further run, with no atom moved. All the others leave it out. In our tests on four compounds of Pb, formation energies lay 0.12 eV per atom below measured enthalpies on average without the coupling, and 0.03 below with it.", "The hull is built from a list of measured and predicted phases of these elements, in the same method. Most of those were relaxed by a learned potential and then loosely by DFT, which in a few left the potential's cell as it was.", "Without spin–orbit coupling, which lowers free atoms of Tl, Pb, Bi and Po, the cohesive energy is too high.", "A label such as La1 counts that element's sites, in the structure's order.", "The formation energy is relative to double hcp La, rhombohedral Bi and O₂ molecules.", "The gap in r²SCAN is typically 20 to 30% too narrow, by our tests."], "values": {"formation_energy_eV_per_atom": -2.698, "energy_above_hull_meV_per_atom": 109, "cohesive_energy_eV_per_atom": 5.74, "band_gap_eV": 1.31, "gap_is_direct": false, "least_direct_gap_eV": 1.6, "density_g_per_cm3": 6.95, "volume_Å3_per_atom": 16.92, "magnetic_order": "none", "formation_energy_with_spin_orbit_eV_per_atom": -2.644, "band_gap_with_spin_orbit_eV": 1.32, "least_direct_gap_with_spin_orbit_eV": 1.62, "dimensions_of_bonding": 3, "is_polar": true, "nearest_neighbours_Å": {"Bi–O": 2.12, "La–O": 2.26}, "neighbours": {"La1": "6 O (2 at 2.29, 2 at 2.49 and 2 at 2.68 Å)", "La2": "6 O (2 at 2.26, 2 at 2.49 and 2 at 2.56 Å)", "La3 and La4": "8 O at 2.39 to 2.71 Å [distorted LaO₈ cube]", "Bi1": "6 O (4 at 2.12 and 2 at 2.22 Å)", "Bi2": "4 O (2 at 2.16 and 2 at 2.22 Å) [BiO₄, all to one side, with angles of 78, 123 and 129°]", "O1": "1 Bi at 2.12 Å and 2 La at 2.49 and 2.68 Å", "O2 and O3": "1 Bi at 2.22 Å and 3 La at 2.39 to 2.56 Å", "O4 and O5": "1 Bi at 2.12 to 2.16 Å and 3 La (1 at 2.26 to 2.29 and 2 at 2.57 to 2.71 Å)"}, "shortest_distances_of_other_pairs_Å": {"La–Bi": 3.74, "La–La": 3.86}, "lowest_mixture_of_other_formulas": [{"formula": "La3BiO7", "space_group": "Cmcm", "share_of_atoms": 0.688, "formation_energy_eV_per_atom": -2.929, "structure_is_from": "Alexandria"}, {"formula": "La3Bi5O12", "space_group": "I-43m", "share_of_atoms": 0.25, "formation_energy_eV_per_atom": -2.251, "structure_is_by_analogy": true}, {"formula": "La2O3", "space_group": "P-3m1", "share_of_atoms": 0.062, "formation_energy_eV_per_atom": -3.683, "structure_is_from": "the Materials Project"}], "energy_above_that_mixture_meV_per_atom": 109}, "structure": {"cell": {"a": 5.684, "b": 17.008, "c": 5.613, "beta": 93.78}, "sites": [["La", "2a", 0, 0, 0], ["La", "2a", 0, 0.3247, 0], ["La", "2a", 0, 0.6618, 0], ["La", "2b", 0, 0.1633, 0.5], ["Bi", "2b", 0, 0.5115, 0.5], ["Bi", "2b", 0, 0.8074, 0.5], ["O", "4c", 0.1603, 0.4259, 0.7337], ["O", "4c", 0.2351, 0.7451, 0.2616], ["O", "4c", 0.2383, 0.585, 0.7373], ["O", "4c", 0.2495, 0.2531, 0.2447], ["O", "4c", 0.248, 0.5518, 0.2616]], "relaxed_in": "r²SCAN", "before_relaxation": {"source": "a calculated one from the Alexandria database", "space_group": "C2", "cell": {"a": 5.727, "b": 17.094, "c": 5.665, "beta": 93.34}, "sites": [["La", "2a", 0, 0, 0], ["La", "2a", 0, 0.3226, 0], ["La", "2a", 0, 0.6605, 0], ["La", "2b", 0, 0.1616, 0.5], ["Bi", "2b", 0, 0.5093, 0.5], ["Bi", "2b", 0, 0.8051, 0.5], ["O", "4c", 0.1694, 0.4223, 0.7329], ["O", "4c", 0.2365, 0.7411, 0.2616], ["O", "4c", 0.2403, 0.584, 0.7393], ["O", "4c", 0.2475, 0.2528, 0.2409], ["O", "4c", 0.249, 0.5507, 0.2592]]}}, "notes_on_the_results": {"notes": ["Through its 6 O, La1 shares edges with 4 La and 2 Bi, and corners with 2 La (La–O–La 106°) and 2 Bi. Through its 6 O, La2 shares edges with 4 La, and corners with 2 La (La–O–La 106°) and 6 Bi. Through their 8 O, La3 and La4 each share edges with 8 La and 4 Bi. Through its 6 O, Bi1 shares edges with 6 La, and corners with 4 La. Through its 4 O, Bi2 shares edges with 4 La, and corners with 4 La.", "No other structure of this formula was found to lie lower.", "No moments survive from a start with parallel spins.", "The band gap is indirect, from a point near k = (0.46, 0.92, −0.4) to the zone-boundary point k = (0, 1, 0). The least direct gap lies at the zone-boundary point k = (0, 1, 0). Here k is in the reciprocal axes of the conventional cell."]}, "run_times": {"relaxation_and_ground_state": ["The learned potential PET-MAD, first guess at the structure, which DFT may not use (16 atoms): 16 s on 4 vCPUs (AMD EPYC).", "r²SCAN single point, 2 runs (16 atoms): 13 s (24 k-points) and 26 s (32 k-points, spin-polarised) on 4 vCPUs (AMD EPYC).", "r²SCAN single point (16 atoms, 135 k-points): 15 s on 16 vCPUs (AMD EPYC).", "r²SCAN relaxation (16 atoms, 32 k-points, 9 steps): 16 s on 16 vCPUs (AMD EPYC).", "r²SCAN single point with band energies (16 atoms, 32 k-points, bands at 93 k-points): 22 s on 16 vCPUs (AMD EPYC).", "r²SCAN single point with band energies (16 atoms, 32 k-points, bands at 21 k-points): 25 s on 4 vCPUs (AMD EPYC).", "r²SCAN+SOC single point with band energies (16 atoms, 24 k-points, bands at 12 k-points): 26 s on 16 vCPUs (AMD EPYC).", "Together these used 26 vCPU-minutes."]}}